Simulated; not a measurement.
{"formula": "YCuAg", "space_group": "P2_1/c", "property": "orbital make-up of the electronic states", "method": {"name": "r²SCAN, with Löwdin's projections of the states", "program": "our DFT code", "known_error": "In our tests on 61 crystals, our DFT code and VASP agreed within 0.05 eV on a centre and 1 point on a share nine times in ten, but another choice of orbitals often changes a share by 10 to 60% of itself, and typically moves a centre by 0.1 eV, or by 0.3 for an early metal's d and 0.7 for a metal's p."}, "notes": ["Our DFT code projects the states on free atoms' orbitals, made orthogonal by Löwdin's method, and our own script averages over energy, so counts and shares are approximate.", "A shell's centre is the mean energy of the middle 80% of its filled states, over all its element's atoms, and its marks are the means around their 10% and 90% points. Its count includes its share of the bonds, so a formally empty shell has one too.", "Energies are from the Fermi level, and states are counted down to −12 eV, or −17 for Y 4d. A shell may have gaps between its marks, so its centre is a mean and needn't be a level. Weight in a distant band can pull a mark far out, and the centre too.", "Densities of states are of both spins, and are converged to about 5%, except beside narrow peaks and in dips. Those at the Fermi level are averaged over about 0.1 eV, so beside a steep edge they take in its tail.", "The rest of the states lies in shells that aren't named, such as most elements' outer s, or in no orbital, as between the atoms. Most metals' empty p shells aren't projected on, so their neighbours' counts and shares take in part of that weight.", "The d shell of Y is wide enough to take in part of the neighbours' states, so its weight in the filled states and at the Fermi level can be too high."], "caution": "The crystal's structure or ground state is in some doubt; see the notes after the results.", "values": {"filled_shells": {"Y 4d": {"electrons_per_atom": 2.2, "centre_eV": -2.2, "lower_mark_eV": -5.3, "upper_mark_eV": -0.3}, "Cu 3d": {"electrons_per_atom": 9.7, "centre_eV": -3.24, "lower_mark_eV": -4.1, "upper_mark_eV": -2.5}, "Ag 4d": {"electrons_per_atom": 9.8, "centre_eV": -5.31, "lower_mark_eV": -5.9, "upper_mark_eV": -4.0}}, "states_at_the_fermi_level_per_eV_per_atom": 0.64, "mean_states_per_eV_per_atom_in_ranges_from_the_fermi_level": {"−1.5 to 0 eV": 0.44, "−0.3 to 0 eV": 0.5, "0 to 0.3 eV": 0.65, "0 to 1.5 eV": 0.74}, "shares_at_the_fermi_level_percent": {"Y 4d": 60, "Cu 3d": 5, "Ag 4d": 2, "the rest": 33}, "states_at_the_fermi_level_per_eV_per_atom_of_its_element": {"Y 4d": 1.15, "Cu 3d": 0.1, "Ag 4d": 0.043}}, "structure": {"cell": {"a": 6.232, "b": 5.343, "c": 7.591, "beta": 111.05}, "sites": [["Y", "4e", 0.1934, 0.1188, 0.3747], ["Cu", "4e", 0.1694, 0.6223, 0.5181], ["Ag", "4e", 0.4134, 0.5953, 0.296]], "relaxed_in": "r²SCAN", "starting_structure": "a calculated one from the Alexandria database"}, "ground_state": {"method": "r²SCAN", "program": "our DFT code", "energy_above_hull_meV_per_atom": 19, "magnetic_order": "none"}, "notes_on_the_results": {"notes": ["Within 1.5 eV of the Fermi level the density of states, per eV and atom and averaged over about 0.1 eV, is highest (0.92) at +1.05 eV. Within 1.5 eV of the Fermi level it is lowest (0.34) at the lower end of that range.", "The remaining notes are on the crystal's structure and ground state.", "Another structure of this formula, one built by analogy with a form of NdCuAg, in space group C2/m, lies 13 meV per atom below the crystal."]}, "run_times": {"this_property": ["Our DFT code, r²SCAN single point with density of states (12 atoms, 210 k-points, 1,440-point k-mesh for the density of states): 75 s on 16 vCPUs (Intel Xeon)."]}}